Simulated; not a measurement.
{"formula": "CeAsO4", "space_group": "I4_1/amd", "property": "band gap", "method": {"name": "HSE06, without phonons or spin–orbit coupling", "program": "dft", "known_error": "We have no test on such magnets, and in our tests on 44 magnetic insulators of 3d metals HSE06 missed the measured gap by 0.7 eV on average."}, "notes": ["Coordinates of k are in the reciprocal axes of the conventional cell.", "The remaining notes are on the crystal's structure and ground state.", "r²SCAN+U can choose the wrong magnetic order, or give one to a crystal that really has none."], "caution": "The crystal's structure or ground state is in some doubt; see the notes after the results.", "structure": {"origin_choice": 2, "cell": {"a": 7.34, "c": 6.538}, "sites": [["Ce", "4a", 0, 0.75, 0.125], ["As", "4b", 0, 0.25, 0.375], ["O", "16h", 0, 0.0723, 0.2105]], "relaxed_in": "r²SCAN+U (U = 1 eV on Ce)", "starting_structure": "a calculated one from the Open Quantum Materials Database"}, "values": {"band_gap_eV": 3.57, "gap_type": "direct", "valence_top_at": "Γ", "conduction_bottom_at": "Γ", "least_direct_gap_eV": 3.57, "sizes_of_the_largest_moments_within_atomic_spheres_μB": {"Ce": 0.95}}, "ground_state": {"method": "r²SCAN+U", "program": "dft", "energy_above_hull_meV_per_atom": 8, "band_gap_eV": 1.86, "magnetic_order": "antiferromagnetic", "kind_of_order_is_decided_in_this_method": false}, "notes_on_the_results": {"notes": ["The valence bands are as high at the zone-boundary point k = (1, 0, 0), to within 0.01 eV.", "The remaining notes are on the crystal's structure and ground state.", "The crystal lies 8 meV per atom above another structure of this formula, a measured one (COD 2201251) in space group P2_1/c.", "The magnetic order is undecided, since the lowest states are too close to rank with confidence.", "The gap depends on the order: in r²SCAN+U and on the same k-points, another state, with a net moment of 1.0 μB per formula unit, has a gap that is 0.12 eV narrower."]}, "run_times": {"this_property": ["HSE06 single point with band energies (12 atoms, 45 k-points, bands at 6 k-points, spin-polarised): 11 min on 16 vCPUs (Intel Xeon)."]}}